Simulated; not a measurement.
{"series": "Capture at the levels of Cl_O–Mg_Al in α-Al₂O₃", "what_changes": "the charge", "about": "These values are gathered from the members' own records, and the series may have further members that aren't given here. A pair of members is compared in the methods that have both. The methods disagree on it if two put it in opposite orders, each by more than any stated margin, and it's otherwise too close to tell if one is within that margin. Signs are counted likewise. A percentage is null where the mean size is within the margin. Agreement between methods doesn't show that they're right.", "quantities": [{"quantity": "the level above the valence band, in eV", "methods_and_checks": ["DFT, in supercells of 120 to 224 sites, with the screened hybrid HSE06, r²SCAN with 1/ε∞ of exact exchange (DD-r²SCAN), the middle-range hybrid HISS and plain r²SCAN. Each has its own band edges and its own curves, along the line between the two charges' minima. A small v is a vacancy. HSE06's levels passed their lab check, missing 55 measured ones, mostly in Si, Ge and GaN, by 0.13 eV on average (10% of the gap), while HISS's and r²SCAN's failed it. HSE06's differences within a host missed by 0.14 eV, nearly their own mean size, its only three in oxides were about 0.4 eV too shallow, and no gate oxide or silicon nitride was checked."], "members": [{"member": "(+2/+1)", "note": "+1 is never the stable charge. Its own record has further notes. In Cl_O–Mg_Al(+2), Mg has left its site. In Cl_O–Mg_Al(+1), Mg has left its site. The search for starts, in HSE06 or r²SCAN, met a state well under its own lowest Cl_O–Mg_Al(+2), at this charge or another, in which the host had rearranged further or another defect had formed. That state wasn't taken as a start.", "HSE06": 0.72, "DD-r²SCAN": 1.77, "HISS": 1.21, "r²SCAN": 0.07}, {"member": "(+1/0)", "note": "+1 is never the stable charge. It's outside the gap in r²SCAN.", "HSE06": 0.52, "DD-r²SCAN": 1.54, "HISS": 0.99, "r²SCAN": -0.08}], "agreement": {"margin": 0.03, "all methods": {"on_each_pair's_order": {"disagree": 0}}, "DD-r²SCAN against HSE06": {"on_each_member's_sign": {"disagree": 0}, "on_each_pair's_order": {"disagree": 0}, "mean_absolute_difference_as_percent_of_the_mean_size": 166.9, "mean_absolute_difference_in_changes_between_members_as_percent_of_their_mean_size": 15.0}, "HISS against HSE06": {"on_each_member's_sign": {"disagree": 0}, "on_each_pair's_order": {"disagree": 0}, "mean_difference": 0.48, "mean_absolute_difference_as_percent_of_the_mean_size": 77.4, "mean_absolute_difference_in_changes_between_members_as_percent_of_their_mean_size": 10.0}, "r²SCAN against HSE06": {"on_each_pair's_order": {"disagree": 0}, "mean_difference": -0.625, "mean_absolute_difference_as_percent_of_the_mean_size": 100.8, "mean_absolute_difference_in_changes_between_members_as_percent_of_their_mean_size": 25.0}}}, {"quantity": "the mean of the two charges' relaxation energies, in eV", "methods_and_checks": ["DFT, in supercells of 120 to 224 sites, with the screened hybrid HSE06, r²SCAN with 1/ε∞ of exact exchange (DD-r²SCAN), the middle-range hybrid HISS and plain r²SCAN. Each has its own band edges and its own curves, along the line between the two charges' minima. A small v is a vacancy. These missed their lab check: 20 in HSE06, mostly in GaN, were too large by 0.17 eV on average (53% of their mean), as an offset and not a factor, though changes within a host were good to 28%."], "members": [{"member": "(+2/+1)", "note": "+1 is never the stable charge. Its own record has further notes. In Cl_O–Mg_Al(+2), Mg has left its site. In Cl_O–Mg_Al(+1), Mg has left its site. r²SCAN's rests on an extended curve.", "HSE06": 1.29, "DD-r²SCAN": 1.59, "HISS": 1.58, "r²SCAN": 0.91}, {"member": "(+1/0)", "note": "+1 is never the stable charge. HSE06's, DD-r²SCAN's, HISS's and r²SCAN's rest on an extended curve.", "HSE06": 1.51, "DD-r²SCAN": 1.73, "HISS": 1.72}]}, {"quantity": "the classical barrier to capturing a hole, in eV, where the level is in the gap and the curves give one under 2.5", "methods_and_checks": ["DFT, in supercells of 120 to 224 sites, with the screened hybrid HSE06, r²SCAN with 1/ε∞ of exact exchange (DD-r²SCAN), the middle-range hybrid HISS and plain r²SCAN. Each has its own band edges and its own curves, along the line between the two charges' minima. A small v is a vacancy. These missed their lab check: half of 16 in HSE06 were 0.12 to 2.3 eV where the measured activation energy is under 0.09, so a high one doesn't show that the real capture is slow."], "members": [{"member": "(+2/+1)", "note": "+1 is never the stable charge. Its own record has further notes. In Cl_O–Mg_Al(+2), Mg has left its site. In Cl_O–Mg_Al(+1), Mg has left its site. DD-r²SCAN's and r²SCAN's rest on an extended curve.", "HSE06": 0.07, "DD-r²SCAN": 0.01, "HISS": 0.02}, {"member": "(+1/0)", "note": "+1 is never the stable charge. HSE06's, DD-r²SCAN's and HISS's rest on an extended curve.", "DD-r²SCAN": 0.0, "HISS": 0.07}]}]}